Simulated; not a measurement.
{"material": "amorphous In₄₀Ga₃₂Zn₂₈ oxide", "family": "amorphous oxide semiconductors", "design": {"base": "Ga", "second": "In", "second_percent": 40, "third": "Zn", "third_percent": 28, "fourth": null, "fourth_percent": 0}, "nominal_atomic_percent": {"Ga": 13.56, "In": 16.95, "O": 57.63, "Zn": 11.86}, "method": "The learned potential PET-MAD-S 1.6 cooled 6 melts of about 98 atoms (starting temperature 3000 to 3400 K) at 67 to 75 K/ps, with its pressure corrected to DFT's, to 45% of their starting temperature, and then to 300 K in a few ps. r²SCAN+rVV10 then relaxed each glass's atoms and volume at 0 K. Springs kept the hot anions from pairing. So fast a quench leaves more disorder than a real glass has, and the composition may really crystallise or unmix. VASP then calculated the cells in r²SCAN+rVV10 at one k-point, without spin. A cell counts as relaxed if no force is over 0.15 eV/Å. A learned potential proposes how the ions follow a strain or a field, and directions in which it slides are pinned. That can leave one cell's modulus a fifth too high. The moduli are Voigt's averages, an upper bound. Neighbours are counted within 1.32 times the cation's usual distance to its three nearest anions, and their means are over the cations. The mean bond length averages each kind of bond's median. The formation energy is from the elements' crystals and molecules, whose runs had their own cutoff and k-meshes, with no correction. The electrons' responses are plain r²SCAN's. ε∞ is from our DFT code, by perturbation theory on a 3×3×3 mesh, with the cells as VASP had relaxed them. The ions' part of κ is VASP's, with Born charges from a finite field at one k-point. The spectrum is VASP's, of independent electrons on a 3×3×3 mesh, with the empty bands raised by HSE06's shift. Tauc's line is fitted where α is 30,000 to 200,000 per cm, and no gap is given where it ends well below the cells' lowest transitions. The index is at 633 nm, from our DFT code's ε∞, with that spectrum's dispersion.", "check_against_measurements": {"summary": "Against measurements on dense films and bulk glasses of oxides and oxynitrides, this method's mean error, and its root-mean-square error in a change, were: density 1% low and 5% (45 cases); Young's modulus 18% low and 21% (29 cases); index 1% high and 3% (34 cases); dielectric constant κ 3% low and 37% (76 cases); Tauc gap 13% low and 23% (31 cases, and 1 with no value). Over amorphous materials of all sorts, they were 1% high and 2% for 50 bond lengths, and 1% high and 13% for 53 coordination numbers. No formation energy or thermal conductivity was compared. Those cases had ε∞ from VASP's finite field at one k-point, so the index and κ with our DFT code's ε∞ haven't been compared with measurements.", "properties": {"density": {"bar": "met", "least_change_taken_as_resolved": "12%"}, "Young's modulus": {"bar": "missed, with an error in a change of 21% (23% among films), against a bar of 11% and 64% for predicting no change", "least_change_taken_as_resolved": "26%"}, "refractive index": {"bar": "missed, with an error in a change of 4.1% among films, against a bar of 3.5% and 19% for predicting no change", "least_change_taken_as_resolved": "7%"}, "dielectric constant κ": {"bar": "missed, with an error in a change of 37% (45% among films), against a bar of 15% and 90% for predicting no change", "least_change_taken_as_resolved": "57%"}, "mean bond length": {"bar": "missed, with an error in a change of 2.7% among films, against a bar of 2% and 22% for predicting no change", "least_change_taken_as_resolved": "4%"}, "mean coordination number": {"bar": "missed, with an error in a change of 13% (15% among films), against a bar of 10% and 69% for predicting no change", "least_change_taken_as_resolved": "17%"}}}, "density_g_per_cm3": {"mean": 6.146, "standard_error": 0.04, "cells": 6}, "youngs_modulus_gpa": {"mean": 106.861, "standard_error": 4.849, "cells": 6}, "refractive_index": {"mean": 2.098, "standard_error": 0.004, "cells": 4}, "static_dielectric_constant": {"mean": 14.295, "standard_error": 0.746, "cells": 4}, "mean_coordination": {"mean": 4.928, "standard_error": 0.037, "cells": 6}, "mean_bond_length_angstrom": {"mean": 2.044, "standard_error": 0.004, "cells": 6}, "formation_energy_ev_per_atom": {"mean": -1.804, "standard_error": 0.004, "cells": 6}, "reuss_lower_bound_on_youngs_modulus_gpa": 94.595, "neighbours": {"Ga": {"O": {"number": 4.512, "median_distance_angstrom": 1.897}}, "In": {"O": {"number": 5.6, "median_distance_angstrom": 2.161}}, "O": {"Ga": {"number": 1.062, "median_distance_angstrom": 1.897}, "In": {"number": 1.647, "median_distance_angstrom": 2.161}, "Zn": {"number": 0.915, "median_distance_angstrom": 2.003}}, "Zn": {"O": {"number": 4.443, "median_distance_angstrom": 2.003}}}, "notes_on_the_results": {"remarks": ["HSE06's highest filled and lowest empty levels at Γ, which may be a defect's, lie 2.41, 2.54, 2.30, 2.45 eV apart in the cells. It puts the six levels on each side of the gap 1.19 eV further apart, on average, than r²SCAN does.", "No Tauc gap is given, since the fitted line ends below the cells' lowest transitions.", "The cells' own indices are 2.097, 2.107, 2.090, 2.097, and those cells' mean density is 6.113 g/cm³."]}, "run_times": ["r²SCAN response to a field in our DFT code, 4 runs (97 to 99 atoms): 27 to 30 s each on one H100."]}